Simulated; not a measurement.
{"step": "CHNC* → CH* + CN*", "face": "δ-Ni₂Si(100)", "about": "Part of a network of reactions for the thermal atomic layer deposition of Ni2Si on itself. The slab was cut from the crystal at rev-vdW-DF2's lattice (a = 5.016, b = 3.715, c = 7.040 Å), and is 6.9 Å thick, with its lowest 44% of atoms held and Ni outermost. In rev-vdW-DF2 it had the lowest surface energy, by only 1 to 3%, of 57 endings of 9 low-index faces that aren't polar, each in its smallest cell, at chemical potentials midway between those of the film's equilibria with its two neighbouring solids. In rev-vdW-DF2's tests of this slab with Cl, CO and an adatom, a finer k-mesh than the energies' moved an energy of adsorption by up to 0.007 eV (0.5%), a wider cell (where the site was the same) by 0.009 eV (0.7%), and more held layers by 0.07 eV (5.0%), where the percentages are of those energies' mean size. The film is taken to be this form of the crystal, though it may grow in another, or be amorphous.", "method": "Plane-wave PAW DFT in our DFT code. rev-vdW-DF2 made the structures and vibrations, from starts that learned potentials proposed, and r²SCAN+rVV10, optB88-vdW and RPBE are single points on those structures. optB88-vdW is close kin to rev-vdW-DF2, so their agreement shows little, and RPBE has no dispersion, so it binds large fragments too weakly. A star marks what is adsorbed. Each fragment is alone in its cell on a clean face, where a film that grows is crowded and rough. Energies are electronic, with no zero-point energy unless they say so. The slab is Ni48Si24, with its lowest 32 atoms held, in a cell of 1.05 nm² by 22.5 Å, with a dipole correction. Its k-mesh is 2×2 shifted for structures and 3×3 for energies, which are extrapolated from a Gaussian smearing of 0.2 eV. Each energy had a search for lower electronic states. rev-vdW-DF2's also tested for a magnet, and the other methods have spin only where it found one. Wavenumbers are with the slab held still, so by the reduced mass the stretch of a bond to one of its atoms is too low, by up to about half where that atom is much the lighter. Reactants and products are each at their lowest found, and apart, from runs that aren't among those timed here. Atoms count as bonded within 1.22 times the sum of their covalent radii plus 0.1 Å, and hollows of different stacking aren't told apart.", "search": "The learned potential PET-MAD began 18 scans and 40 guesses with the bonds half made, and refined the lowest, which it also tried at 24 other places. Another learned potential climbed from 32 copies of the lowest tops. DFT tried 3 of the lowest paths, and a lower one may exist. Moves between sites and conformers are taken to be faster than the step. One calculator jumped between all these structures, which is the likely cause of any warning on its trajectory's energy.", "known_errors": ["Against 15 barriers of small molecules on Ru, Rh, Ir and NiAl, derived from measurements (three are those of functionals that match molecular beams, one of them RPBE), the mean absolute error was 0.41 eV (46% of the mean size) in rev-vdW-DF2, 0.50 (55%) in r²SCAN+rVV10, 0.35 (39%) in optB88-vdW and 0.16 (18%) in RPBE. On average rev-vdW-DF2 put the 7 from the gas 0.56 eV (77%) too low, the 5 splittings on the surface 0.29 eV (31%) too low and the 3 recombinations 0.28 eV (22%) too high. In rev-vdW-DF2, 29 differences between them of over 0.2 eV (0.87 on average) were 58% off, and 86% had the right sign. So rev-vdW-DF2 missed our pass mark (0.2 eV and 25%, with differences under 50% off and 85% right in sign). RPBE met it. Trends between faces are barely tested. No measured case had a halogen, a precursor or a large ligand, or was on Mo or a silicide.", "A random 162 steps were searched again on PET-MAD alone, about three times as hard and from another seed. In rev-vdW-DF2 its top was over 0.1 eV lower (about 14% of a typical barrier) in 24, and that much higher in 11. Only 10 of the lower ones were converged saddles that lead to the products, and those were at most 0.5 eV lower.", "As a test of the program alone, VASP made r²SCAN+rVV10 single points on the same structures for 1099 steps of smaller fragments without spin. Its barriers differed from our DFT code's by a mean 0.004 eV (0.6% of their mean size), and by at most 0.03."], "outcome": "The top is a saddle that was converged on DFT's forces, with a negative curvature along its mode. DFT relaxations from its two sides gave the structures before and after it. Those could stop at 0.05 eV/Å, so either may be a shelf and no true minimum.", "top_above_the_reactants_eV": {"rev-vdW-DF2": 0.73, "r²SCAN+rVV10": 0.5, "optB88-vdW": 0.71, "RPBE": 0.85, "range": "0.35 eV, 50% of their mean size (0.23 eV without RPBE)"}, "reaction_energy_eV": {"rev-vdW-DF2": -0.5, "r²SCAN+rVV10": -0.76, "optB88-vdW": -0.57, "RPBE": -0.42, "range": "0.34 eV, 60% of their mean size (0.26 eV without RPBE)", "signs": "agree"}, "rates": {"about": "By transition-state theory, at kT/h over the highest in free energy of the top and the two sides, with no tunnelling, diffusion or count of equivalent paths. Where two fragments meet, a constant is per site, and is to be multiplied by both coverages. The adsorbate's atoms vibrate harmonically on a rigid slab, with imaginary modes and those under 50 cm⁻¹ raised to that, which understates the entropy of what is loosely bound.", "°C": [200, 300, 400], "forward": {"rev-vdW-DF2_zero_point_change_to_the_top_eV": -0.04, "rev-vdW-DF2_prefactor_over_the_top_at_300_°C_per_s": "8.7e+12", "log10_rate_constant_per_s": {"rev-vdW-DF2": [5.5, 6.9, 7.8], "r²SCAN+rVV10": [8.0, 8.9, 9.6], "optB88-vdW": [5.8, 7.1, 8.0], "RPBE": [4.3, 5.8, 6.9], "range": [3.7, 3.1, 2.7], "range_without_RPBE": [2.5, 2.0, 1.8]}}, "backward": {"rev-vdW-DF2_zero_point_change_to_the_top_eV": -0.02, "rev-vdW-DF2_prefactor_over_the_top_at_300_°C_per_s": "4.8e+12", "log10_rate_constant_per_s": {"rev-vdW-DF2": [-0.3, 2.0, 3.6], "r²SCAN+rVV10": [-0.5, 1.8, 3.4], "optB88-vdW": [-0.8, 1.6, 3.3], "RPBE": [-0.7, 1.7, 3.3], "range": [0.5, 0.4, 0.3], "range_without_RPBE": [0.5, 0.4, 0.3]}}}, "in_rev-vdW-DF2": {"apart": {"CHNC*": "C to 2 Ni (×2)", "CH*": "C to 3 Ni and 1 Si", "CN*": "C to 1 Ni; N to 1 Ni"}, "along_the_path": {"before": {"eV_against_the_top_on_the_structures_mesh": -0.75, "parting_N2–C3_Å": 1.39, "bonded": "C to 1 Ni; N to 1 Ni; C to 1 Ni and 1 Si"}, "top": {"eV_against_the_top_on_the_structures_mesh": 0.0, "parting_N2–C3_Å": 1.9, "bonded": "C to 1 Ni; N to 1 Ni; C to 1 Ni and 1 Si"}, "after": {"eV_against_the_top_on_the_structures_mesh": -0.65, "parting_N2–C3_Å": 2.8, "bonded": "C to 1 Ni; N to 1 Ni; C to 2 Ni and 1 Si"}}, "at_the_top": {"bonds_to_the_slab_Å": {"C1–Ni(s)": [1.81], "N2–Ni(s)": [2.01], "C3–Si(s)": [1.83], "C3–Ni(s)": [1.85]}, "own_bonds_Å": {"C1–N2": 1.22, "C3–H4": 1.09}, "bader_charge_e": -1.29, "bader_charges_e": {"C1": 0.59, "N2": -1.18, "C3": -0.81, "H4": 0.1}, "work_function_eV": {"clean": 4.95, "with_it": 5.09}, "d_band_centre_of_the_bonded_atoms_when_clean_eV": -1.33, "largest_move_of_a_slab_atom_Å": 0.36, "wavenumbers_cm-1": "426i 165 240 327 385 395 549 605 743 959 1745 3098", "structure_Å": "C1 0.00 0.00 1.18; N2 0.64 -0.92 1.64; C3 1.11 -2.55 0.79; H4 1.35 -3.13 1.68; Ni(s) -0.81 1.20 0.09; Ni(s) 1.93 -1.04 0.10; Si(s) 0.09 -2.92 -0.69"}}, "run_times": ["a search for a fragment's poses with the learned potential PET-MAD (76 atoms): 424 s on 16 vCPUs (Intel Xeon).", "a search for a step's saddles with the learned potential PET-MAD (76 atoms): 916 s on 16 vCPUs (AMD EPYC).", "rev-vdW-DF2 search for a saddle and its ends in our DFT code, with the learned potential PET-MAD choosing the steps, 2 runs (76 atoms): 532 to 1,541 s each on 16 vCPUs (Intel Xeon).", "rev-vdW-DF2 relaxation of a slab in our DFT code (72 atoms): 23 s on 16 vCPUs (AMD EPYC).", "rev-vdW-DF2 single point on a slab in our DFT code, with a search for lower electronic states, 3 runs (72 to 76 atoms): 21 to 1,362 s each on 16 vCPUs (AMD EPYC, Intel Xeon).", "r²SCAN+rVV10 single point on a slab in our DFT code, with a search for lower electronic states, 2 runs (72 to 76 atoms): 89 to 171 s each on 16 vCPUs (AMD EPYC).", "optB88-vdW single point on a slab in our DFT code, with a search for lower electronic states, 2 runs (72 to 76 atoms): 32 to 47 s each on 16 vCPUs (AMD EPYC).", "RPBE single point on a slab in our DFT code, with a search for lower electronic states, 2 runs (72 to 76 atoms): 26 to 35 s each on 16 vCPUs (AMD EPYC).", "searches for saddles and their ends with a learned potential, and not DFT (76 atoms): 5 s on one shared H100.", "rev-vdW-DF2 force constants of an adsorbate by finite differences in our DFT code (76 atoms): 385 s on 16 vCPUs (AMD EPYC)."]}